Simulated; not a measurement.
{"formula": "Mg4IrSn", "space_group": "P-1", "property": "Mössbauer parameters", "of": {"nucleus": "193Ir"}, "method": {"name": "r²SCAN", "program": "dft", "known_error": "These runs use's own PAW data, which differ from the ground state's."}, "notes": ["Spin–orbit coupling is left out, which can move the gradients at and beside Ir and Sn. In our tests it moved some heavy elements' by next to nothing, and Bi's in Bi₂Se₃ by over half."], "values": {"sites": {"Ir": {"isomer_shift_mm_per_s": 1.05, "quadrupole_splitting_mm_per_s": -4.96, "Vzz_1e21_V_per_m2": -29.7, "asymmetry": 0.72, "Vzz_axis": "along a (towards a neighbouring Ir)"}}}, "structure": {"cell": {"a": 5.48, "b": 7.343, "c": 7.682, "alpha": 115.79, "beta": 102.98, "gamma": 96.32}, "sites": [["Mg", "2i", 0.0259, 0.2771, 0.4663], ["Mg", "2i", 0.1365, 0.2045, 0.8364], ["Mg", "2i", 0.3729, 0.63, 0.2691], ["Mg", "2i", 0.4321, 0.0808, 0.2245], ["Ir", "2i", 0.2734, 0.0037, 0.4972], ["Sn", "2i", 0.2211, 0.6551, 0.8762]], "relaxed_in": "r²SCAN", "starting_structure": "a guess, made by putting other elements into a known structure and scaling its cell"}, "ground_state": {"method": "r²SCAN", "program": "dft", "energy_above_hull_meV_per_atom": 92, "magnetic_order": "none"}, "notes_on_the_results": {"notes": ["The parameters are for atoms at rest. Velocities are for the γ ray of 73 keV. The splitting has the sign of eQVzz, for the ground level's tabulated quadrupole moment Q of +751 mb (Stone, IAEA, INDC(NDS)-0833, 2021).", "By Löwdin's projections in the DFT code, Ir's d orbitals hold 8.66 electrons, and dxy + dx²−y² − (dxz + dyz)/2 − dz² is +0.28, with z along the axis of Vzz. These counts move charge from anions to cations, so they compare only between sites with like neighbours, and to about 0.03 electron. A positive imbalance makes Vzz more positive, but uneven p orbitals, which aren't counted, often outweigh it.", "The isomer shift is against Ir metal, from the density at the nucleus by a straight line that is fitted to the measured shifts of 7 sites. So few sites make the known error itself unsure, and five of them are complex ions, which we calculated in salts of our own choice.", "The remaining notes are on the crystal's structure and ground state.", "The crystal's relaxation began in space group C2/c with 12 atoms in the primitive cell, and didn't keep that symmetry."]}, "run_times": {"this_property": ["r²SCAN single point with electric field gradients (24 atoms, 384 k-points): 3.1 min on 16 vCPUs (Intel Xeon).", "r²SCAN single point with electric field gradients on a coarser k-mesh as a check (24 atoms, 180 k-points): 86 s on 16 vCPUs (Intel Xeon).", "r²SCAN single point (24 atoms, 180 k-points): 58 s on 16 vCPUs (AMD EPYC).", "Together these used 88 vCPU-minutes."]}}